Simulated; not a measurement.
{"formula": "Ca6Ge2N", "space_group": "P2_1/c", "property": "a calculation that gave no result", "of": {"calculation": "magnetocrystalline anisotropy", "settings": {"functional": "r2SCAN", "self-consistent": false}}, "method": {"name": "magnetocrystalline anisotropy, for the crystal as relaxed in r²SCAN", "program": "dft"}, "notes": ["The remaining notes are on the crystal's structure and ground state.", "r²SCAN can choose the wrong magnetic order, or give one to a crystal that really has none."], "caution": "The crystal's structure or ground state is in some doubt; see the notes after the results.", "structure": {"cell": {"a": 6.815, "b": 7.091, "c": 11.819, "beta": 124.87}, "sites": [["Ca", "4e", 0.159, 0.0199, 0.2377], ["Ca", "4e", 0.2256, 0.7171, 0.0413], ["Ca", "4e", 0.3262, 0.186, 0.0418], ["Ge", "4e", 0.2641, 0.0568, 0.7493], ["N", "2a", 0, 0, 0]], "relaxed_in": "r²SCAN", "starting_structure": "a calculated one from the Alexandria database"}, "ground_state": {"method": "r²SCAN", "program": "dft", "energy_above_hull_meV_per_atom": 0, "magnetic_order": "ferromagnetic", "kind_of_order_is_decided_in_this_method": false}, "notes_on_the_results": {"notes": ["The anisotropy is not settled, since in r²SCAN the moments shrink to 0.04 μB or less, from 0.04 in the ground state.", "The remaining notes are on the crystal's structure and ground state.", "The magnetic order is undecided, since a rougher run with opposed spins, which are slight within the atomic spheres, ended near or below parallel spins and wasn't followed up.", "In r²SCAN, a gap as narrow as this crystal's is often half the real one, or less."]}, "run_times": {"this_calculation": ["r²SCAN single point with force-theorem magnetic anisotropy, stopped by an error (18 atoms, 36 k-points, spin-polarised): 39 s on 16 vCPUs (AMD EPYC).", "r²SCAN single point (18 atoms, 36 k-points, spin-polarised): 11 s on 16 vCPUs (AMD EPYC).", "Together these used 13 vCPU-minutes."]}}